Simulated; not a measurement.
{"material": "A free film of monoclinic (P2₁/c) HfO2 with (001) faces, 6 layers of cations thick, in a 2×1 cell, at its crystal's own lattice, bare, doped with 1 × (2 Gd for Hf and 1 O vacancy) in the cell", "series": ["A free film of HfO2, 6 layers of cations thick, with 4 in each, at its crystal's own lattice, doped with 1 × (2 Gd for Hf and 1 O vacancy) in the cell. What changes is the phase and its face.", "A free film of monoclinic (P2₁/c) HfO2 with (001) faces, 6 layers of cations thick, in a 2×1 cell, at its crystal's own lattice, bare, doped with 1 × (a dopant's neutral group) in the cell. What changes is the dopant.", "A free film of a compound in the phase monoclinic (P2₁/c) with (001) faces, 6 layers of cations thick, in a 2×1 cell, at its crystal's own lattice, bare, doped with 1 × (2 Gd for the host's cation and 1 O vacancy) in the cell. What changes is the compound."], "method": "Plane-wave PAW DFT in VASP 6.6.1, with static nuclei and a 600 eV cutoff, on a neutral periodic film of Hf22Gd2O47 with 14 Å of vacuum and a dipole correction. It was cut from the crystal's r²SCAN+rVV10 structure (indexed on a cell of 5.087, 5.183 and 5.249 Å at 90.0°, 99.3° and 90.0°), with a face of 10.174 × 5.183 Å at 90.0°. The 4f shell of Gd is held in the core. Energies are on a 1×2 k-mesh that is shifted off Γ. Levels are on a 1×2 one with Γ, which can miss a band's edge, and so are HSE06's energies, as differences from r²SCAN+rVV10's. One-shot HSE06 is HSE06's energy and levels on r²SCAN+rVV10's orbitals, without self-consistency. There is no vibrational energy, substrate or electrode. The cell has 24 cation sites, 4 in each layer, so the dopants aren't dilute. At each depth the learned potential PET-MAD, with an electrostatic term of ours, searched their sites and surroundings, from the undoped film's r²SCAN+rVV10 structure. The dopants stay in the named layers of cations, or for an anion beside them, and anything that only balances their charge may lie about a layer further. The middle is only 2 layers under a face's, so it isn't the bulk. It is both central layers, which dopants may share, so the sign of the vacuum's step there can depend on which the search took. r²SCAN+rVV10 relaxed the lowest few, with every atom free and steps from PET-MAD, and the other functionals' values are single points on the lowest that keeps the phase, or failing that the lowest. For the solution energy the undoped film takes up 2 cations of bixbyite Gd2O3 and gives off 2 cations of monoclinic HfO2. By our own mark, a doped film keeps its phase if the bonds of the half of its cations that lie furthest from the dopants are, as vectors, within 0.16 Å of the undoped film's on average.", "known_errors": ["r²SCAN+rVV10's segregation energies, against 4 estimated from annealed surfaces (Y in ZrO2 and Al2O3, Ca in MgO and Mg in Al2O3): 143% off on average (our mark is 50%), and 3 are too large in size; 4 of 4 have the right sign. This missed our marks. Their trends across dopants, and the solution energies, are unchecked.", "The crystals' ionisation energies in HSE06, one-shot or self-consistent, against 9 from photoemission on oxides and GaN: 7% off on average (our mark is 10%), and 3 are too large in size; the changes between them are 71% off (mark 50%), and 24 of 27 go the right way. This missed our marks.", "A search with twice the effort, from another seed, found a lower form, by over 0.05 eV a cell, in 3 of 35 of the dopants' depths that keep their phase. The largest gain was 1.05 eV a cell, or 70% of their mean solution energy.", "In PBEsol, Quantum ESPRESSO's energies for each area differ from VASP's by 1.1% on average, in 82 of our bare films.", "On average over the 348 of our bare HfO2 films that had both, one-shot HSE06 differs from self-consistent HSE06 by 0.3% in the energy for each area, +0.05 eV (+0.6%) in the ionisation energy and +0.13 eV (+2.5%) in the gap.", "Another code, our DFT code, with its own PAW files, puts the polar, antipolar and tetragonal crystals' r²SCAN+rVV10 energies over the monoclinic's within 2.1 meV per cation of VASP's, and within 3.5%.", "A dopant's own empty level may be further off. One-shot gaps are wider than self-consistent ones by 10% in TiO2, 32% in CeO2, and within 5% of them in our other compounds that had both.", "A doped film often has several nearly tied forms, and which is lowest can change the vacuum's step by 1 eV, or as much as its whole size."], "doubts": ["Some of these results are doubtful; see the notes after them."], "thickness_at_the_crystal's_density_nm": 1.55, "segregation_energy_eV_per_Gd": {"about": "The film's energy with the dopants there, over that with them in its middle.", "in the top layer": {"r²SCAN+rVV10": -1.208, "r²SCAN": -1.116, "PBEsol": -1.115, "LDA": -1.286, "one-shot HSE06": -1.047, "methods_agree_on_the_sign": "yes"}, "in the second layer": {"r²SCAN+rVV10": -1.027, "r²SCAN": -1.014, "PBEsol": -1.025, "LDA": -1.07, "one-shot HSE06": -1.026, "methods_agree_on_the_sign": "yes"}}, "about_the_edges": "Against the vacuum beside each face. The film's own edges are its last filled and first empty levels, wherever in the film they lie.", "the_undoped_film's_own_edges_eV": {"r²SCAN+rVV10": {"top": {"ionisation_energy": 7.4, "electron_affinity": 3.22}, "bottom": {"ionisation_energy": 7.4, "electron_affinity": 3.22}, "gap": 4.18}, "one-shot HSE06": {"top": {"ionisation_energy": 8.17, "electron_affinity": 2.78}, "bottom": {"ionisation_energy": 8.17, "electron_affinity": 2.78}, "gap": 5.39}}, "about_the_sites": "Coordinations are Hoppe's effective ones, with their weighted bond lengths, and charges are Bader's. A vacancy's place is the undoped film's O site that is left over when the others are paired with the doped film's anions. Those often move so that two or more sites share the vacancy, and another of them, a few Å away, could then as well have been given.", "with_the_dopants": {"in the top layer": {"search": "PET-MAD relaxed 806 starts, of which 0 left the phase, and r²SCAN+rVV10 relaxed 3. Of PET-MAD's starts, 10 came from the forms that like dopants or hosts take. The others ended +0.01 and +0.11 eV from this one.", "r²SCAN+rVV10_change_in_the_bonds_far_from_them_A": 0.03, "that_change_in_each_layer_from_the_top_A": [0.83, 0.22, 0.09, 0.05, 0.03, 0.02], "solution_energy_eV_per_Gd": {"r²SCAN+rVV10": -0.376, "r²SCAN": -0.283, "PBEsol": -0.325, "LDA": -0.496, "one-shot HSE06": -0.242, "methods_agree_on_the_sign": "yes"}, "change_from_the_undoped_film_in_the_top's_vacuum_over_the_bottom's_eV": {"r²SCAN": -1.22, "PBEsol": -1.17, "LDA": -1.17}, "the_film's_own_edges_eV": {"r²SCAN+rVV10": {"top": {"ionisation_energy": 6.18, "electron_affinity": 2.14}, "bottom": {"ionisation_energy": 7.39, "electron_affinity": 3.34}, "gap": 4.05}, "one-shot HSE06": {"top": {"ionisation_energy": 6.95, "electron_affinity": 1.9}, "bottom": {"ionisation_energy": 8.16, "electron_affinity": 3.1}, "gap": 5.06}}, "r²SCAN+rVV10_sites": [{"what": "Gd", "depth_under_the_top_layer_A": -0.18, "coordination": 4.7, "bond_A": 2.263, "bader_charge_e": 2.13}, {"what": "Gd", "depth_under_the_top_layer_A": -0.46, "distances_to_those_before_A": [4.53], "coordination": 4.4, "bond_A": 2.234, "bader_charge_e": 2.1}, {"what": "O vacancy", "depth_under_the_top_layer_A": -1.09, "distances_to_those_before_A": [2.29, 4.52]}]}, "in the second layer": {"search": "PET-MAD relaxed 877 starts, of which 0 left the phase, and r²SCAN+rVV10 relaxed 6. Of PET-MAD's starts, 32 came from the forms that like dopants or hosts take. The others ended +1.17, +1.17, +1.37, +1.72 and +1.73 eV from this one.", "r²SCAN+rVV10_change_in_the_bonds_far_from_them_A": 0.04, "that_change_in_each_layer_from_the_top_A": [0.92, 0.51, 0.13, 0.06, 0.03, 0.02], "solution_energy_eV_per_Gd": {"r²SCAN+rVV10": -0.196, "r²SCAN": -0.181, "PBEsol": -0.235, "LDA": -0.28, "one-shot HSE06": -0.221, "methods_agree_on_the_sign": "yes"}, "change_from_the_undoped_film_in_the_top's_vacuum_over_the_bottom's_eV": {"r²SCAN+rVV10": 0.01, "r²SCAN": 0.02, "PBEsol": 0.01, "LDA": 0.01}, "the_film's_own_edges_eV": {"r²SCAN+rVV10": {"top": {"ionisation_energy": 7.42, "electron_affinity": 3.25}, "bottom": {"ionisation_energy": 7.41, "electron_affinity": 3.23}, "gap": 4.18}, "one-shot HSE06": {"top": {"ionisation_energy": 8.19, "electron_affinity": 2.81}, "bottom": {"ionisation_energy": 8.18, "electron_affinity": 2.79}, "gap": 5.39}}, "r²SCAN+rVV10_sites": [{"what": "Gd", "depth_under_the_top_layer_A": 2.4, "coordination": 5.6, "bond_A": 2.279, "bader_charge_e": 2.1}, {"what": "Gd", "depth_under_the_top_layer_A": 2.34, "distances_to_those_before_A": [4.74], "coordination": 6.4, "bond_A": 2.324, "bader_charge_e": 2.17}, {"what": "O vacancy", "depth_under_the_top_layer_A": -0.97, "distances_to_those_before_A": [3.76, 4.74]}]}, "in the middle": {"search": "PET-MAD relaxed 824 starts, of which 128 left the phase, and r²SCAN+rVV10 relaxed 5. Of PET-MAD's starts, 28 came from the forms that like dopants or hosts take. The others ended -0.10 (out of the phase), +0.00, +0.15 and +0.17 eV from this one.", "r²SCAN+rVV10_change_in_the_bonds_far_from_them_A": 0.09, "that_change_in_each_layer_from_the_top_A": [0.09, 0.16, 0.39, 0.3, 0.09, 0.05], "solution_energy_eV_per_Gd": {"r²SCAN+rVV10": 0.831, "r²SCAN": 0.833, "PBEsol": 0.79, "LDA": 0.791, "one-shot HSE06": 0.805, "methods_agree_on_the_sign": "yes"}, "change_from_the_undoped_film_in_the_top's_vacuum_over_the_bottom's_eV": {"PBEsol": -0.46, "LDA": -0.47}, "the_film's_own_edges_eV": {"r²SCAN+rVV10": {"top": {"ionisation_energy": 6.89, "electron_affinity": 3.25}, "bottom": {"ionisation_energy": 7.42, "electron_affinity": 3.78}, "gap": 3.64}, "one-shot HSE06": {"top": {"ionisation_energy": 7.66, "electron_affinity": 2.85}, "bottom": {"ionisation_energy": 8.19, "electron_affinity": 3.37}, "gap": 4.82}}, "r²SCAN+rVV10_sites": [{"what": "Gd", "depth_under_the_top_layer_A": 8.06, "coordination": 6.5, "bond_A": 2.294, "bader_charge_e": 2.12}, {"what": "Gd", "depth_under_the_top_layer_A": 5.37, "distances_to_those_before_A": [5.98], "coordination": 6.0, "bond_A": 2.271, "bader_charge_e": 2.11}, {"what": "O vacancy", "depth_under_the_top_layer_A": 5.86, "distances_to_those_before_A": [4.2, 2.01]}]}}, "r²SCAN+rVV10_structure_with_the_dopants_in_the_top_layer": {"cell_A": [[10.174, 0.0, 0.0], [0.0, 5.183, 0.0], [0.0, 0.0, 29.3]], "fractional_positions": {"O": "0.1691 0.6145 0.7618; 0.6420 0.2409 0.7527; 0.0274 0.1160 0.7358; 0.8896 0.6151 0.7083; 0.4158 0.6722 0.7070; 0.2290 0.2542 0.6787; 0.6818 0.7686 0.6715; 0.1776 0.7602 0.6707; 0.7338 0.2556 0.6689; 0.4905 0.2944 0.6530; 0.0066 0.3561 0.6422; 0.9454 0.8653 0.6169; 0.4561 0.8146 0.6130; 0.2757 0.2670 0.5905; 0.7748 0.2700 0.5858; 0.2242 0.7496 0.5833; 0.7255 0.7521 0.5813; 0.5420 0.1847 0.5601; 0.0541 0.1584 0.5567; 0.9906 0.6615 0.5267; 0.4965 0.6823 0.5234; 0.3166 0.2462 0.5016; 0.8169 0.2445 0.4997; 0.2670 0.7610 0.4934; 0.7685 0.7609 0.4923; 0.5872 0.3304 0.4704; 0.0913 0.3428 0.4699; 0.0356 0.8404 0.4361; 0.5385 0.8299 0.4342; 0.3569 0.2655 0.4131; 0.8568 0.2680 0.4124; 0.3097 0.7523 0.4027; 0.8107 0.7531 0.4019; 0.1289 0.1814 0.3825; 0.6279 0.1837 0.3821; 0.0795 0.6790 0.3446; 0.5806 0.6818 0.3437; 0.3905 0.2389 0.3257; 0.8905 0.2374 0.3255; 0.3536 0.7532 0.3091; 0.8537 0.7523 0.3086; 0.1578 0.3060 0.2950; 0.6579 0.3064 0.2944; 0.1240 0.8119 0.2509; 0.6237 0.8123 0.2503; 0.3980 0.2993 0.2383; 0.8988 0.2987 0.2382", "Gd": "0.2601 0.9412 0.7342; 0.8180 0.0243 0.7247", "Hf": "0.0713 0.4629 0.7113; 0.5850 0.4699 0.7040; 0.3312 0.5449 0.6407; 0.8380 0.5500 0.6357; 0.1222 0.0524 0.6239; 0.6212 0.0415 0.6208; 0.3776 0.9603 0.5497; 0.8814 0.9691 0.5485; 0.1635 0.4634 0.5350; 0.6632 0.4645 0.5330; 0.4212 0.5480 0.4599; 0.9225 0.5463 0.4599; 0.2052 0.0506 0.4460; 0.7054 0.0478 0.4448; 0.9660 0.9632 0.3702; 0.4654 0.9613 0.3700; 0.2457 0.4625 0.3569; 0.7459 0.4635 0.3563; 0.0090 0.5391 0.2780; 0.5091 0.5402 0.2778; 0.2783 0.0528 0.2696; 0.7784 0.0522 0.2692"}}, "notes_on_the_results": {"doubts": ["With the host's own atoms put back, the film with the dopants in the top layer relaxes in PET-MAD to 0.61 eV over the undoped film, so its values probably include a lasting rearrangement of the host.", "With the host's own atoms put back, the film with the dopants in the second layer relaxes in PET-MAD to 0.92 eV over the undoped film, so its values probably include a lasting rearrangement of the host.", "The film with the dopants in the middle is only metastable. Another, in which the bonds far from them change by 0.17 Å, lies 0.10 eV a cell lower in r²SCAN+rVV10. No barrier towards the lower film was calculated, so this one may only rest on a shoulder on the way there.", "With the dopants in the middle, a lower form only narrowly fails our mark for keeping the phase, so the values that count from there shouldn't be compared with like films'.", "With the dopants in the second layer, the O vacancy has ended at or partly at the top face, so the values there include its own segregation.", "The undoped film may have such a lower form too, whether or not its own record has found one, so this doesn't show that the dopants cause it."]}, "run_times": ["a crystal's r²SCAN+rVV10 relaxation in VASP, with steps from PET-MAD (12 atoms): 473 s on 16 vCPUs (AMD EPYC).", "a search of the faces with the learned potential PET-MAD, 4 runs (36 to 72 atoms): 132 to 349 s each on 16 vCPUs (AMD EPYC, Intel Xeon).", "a film's r²SCAN+rVV10 relaxation in VASP, with steps from PET-MAD, 20 runs (36 to 72 atoms): 607 to 2,306 s each on 16 vCPUs (AMD EPYC, Intel Xeon).", "a search of the dopants' sites with the learned potential PET-MAD, 12 runs (71 atoms): 220 to 448 s each on 32 vCPUs (AMD EPYC, Intel Xeon).", "a search of the dopants' sites with the learned potential PET-MAD, 17 runs (71 atoms): 14 to 157 s each on 8 vCPUs (AMD EPYC, Intel Xeon).", "a film's single points in VASP, in r²SCAN+rVV10, r²SCAN, PBEsol and the LDA, with Bader's charges by critic2, 4 runs (71 to 72 atoms): 1,451 to 1,978 s each on 16 vCPUs (AMD EPYC, Intel Xeon).", "a film's one-shot HSE06 single point in VASP, after one in r²SCAN+rVV10, 4 runs (71 to 72 atoms): 772 to 907 s each on 16 vCPUs (AMD EPYC, Intel Xeon).", "a crystal's single points in VASP, in r²SCAN+rVV10, r²SCAN, PBEsol and the LDA, with Bader's charges by critic2 (24 atoms): 471 s on 8 vCPUs (AMD EPYC).", "a crystal's one-shot HSE06 single point in VASP, after one in r²SCAN+rVV10, 2 runs (24 to 40 atoms): 163 to 790 s each on 16 vCPUs (AMD EPYC).", "a crystal's r²SCAN+rVV10 relaxation in VASP, with steps from PET-MAD (40 atoms): 1,020 s on 32 vCPUs (Intel Xeon).", "a crystal's single points in VASP, in r²SCAN+rVV10, r²SCAN, PBEsol and the LDA, with Bader's charges by critic2 (40 atoms): 700 s on 32 vCPUs (AMD EPYC).", "a crystal's single points in VASP, in r²SCAN+rVV10, r²SCAN, PBEsol and the LDA, with Bader's charges by critic2 (12 atoms): 176 s on 16 vCPUs (AMD EPYC).", "a crystal's one-shot HSE06 single point in VASP, after one in r²SCAN+rVV10 (12 atoms): 135 s on 8 vCPUs (AMD EPYC)."]}